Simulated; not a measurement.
{"formula": "WMo2", "space_group": "Fmmm", "property": "surface energy and work function", "of": {"face": "(0 1 0)", "termination": "WMo2, with WMo2 at 2.23 Å beneath it as cut"}, "method": {"name": "r²SCAN on a slab", "program": "dft", "known_error": "In our r²SCAN tests, work functions were 0.2 eV too low on average and up to 0.7 (37 faces of 16 crystals), and five elements' mean surface energies within 21% of measurement; compounds' are untested."}, "notes": ["The surface stress is rough: in our test on one face of a metal, it went from 0.8 to 1.9 N/m with the mesh and the thickness.", "The cut breaks 28.4 Mo–Mo (2.74 to 3.15 Å), 18.9 W–Mo (3.16 Å) and 9.5 W–W (2.74 Å) bonds per nm², for the two new faces together.", "The slab is bare and stoichiometric. A learned potential (PET-OMat) chose its cut and starting positions, from which r²SCAN relaxed it. A reconstruction may have been missed, and no other thickness was tried.", "The values leave out spin–orbit coupling."], "structure": {"cell": {"a": 3.157, "b": 4.467, "c": 13.391}, "sites": [["W", "4a", 0, 0, 0], ["Mo", "8i", 0, 0, 0.3332]], "relaxed_in": "r²SCAN", "starting_structure": "a calculated one, made by putting other elements into a structure from the Materials Project or the Crystallography Open Database and relaxing it with the learned potential PET-OMat", "slab": {"atoms": 21, "thickness_A": 15.6, "surface_cell": {"a": 3.16, "b": 6.88, "gamma": 103.3}}}, "values": {"surface_energy_J_per_m2": 3.19, "work_function_eV": 4.66, "tensile_surface_stress_averaged_over_directions_N_per_m": 3.5, "outer_atoms_move_out_from_slab_middle_A": {"W": -0.08, "Mo": -0.09}}, "ground_state": {"method": "r²SCAN", "program": "dft", "energy_above_hull_meV_per_atom": 6, "magnetic_order": "none"}, "run_times": {"this_property": ["The learned potential PET-OMat, first guess at the structure, which DFT may not use (3 atoms): 7 s on 4 vCPUs (Intel Xeon).", "The learned potential PET-OMat, screening and relaxations of candidate slabs, 3 runs (at most 112 atoms): from 23 s (1 face) to 73 s (13 faces) on 16 vCPUs (AMD EPYC), summing to 2.0 min.", "r²SCAN relaxation in a fixed cell (6 atoms, 196 k-points, cell with vacuum, 3 steps): 19 s on 4 vCPUs (Intel Xeon 6975P-C).", "r²SCAN relaxation in a fixed cell, 3 runs (cell with vacuum): from 19 s (18 atoms, 84 k-points, 6 steps) to 79 s (36 atoms, 42 k-points, 5 steps) on 16 vCPUs, summing to 2.3 min.", "r²SCAN single point, 5 runs: from 42 s (3 atoms, 4,000 k-points) to 2.0 min (6 atoms, 2,080 k-points) on 4 vCPUs (Intel Xeon), summing to 6.1 min.", "r²SCAN single point, 3 runs (cell with vacuum): from 46 s (18 atoms, 160 k-points) to 93 s (36 atoms, 80 k-points) on 16 vCPUs (Intel Xeon), summing to 3.1 min.", "Together these used 2.4 vCPU-hours.", "These runs were for 4 cuts of its faces together."]}}